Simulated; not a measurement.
{"formula": "AlVMoO7", "space_group": "Pnma", "property": "relaxed structure and formation energy", "method": {"name": "r²SCAN", "program": "dft", "known_error": "On oxides and halides in our tests, it missed measured formation enthalpies by 0.07 eV per atom and volumes by 1% on average. Its competing phases and elements may have used any of our builds. Put on one zero, their energies agreed within 0.13 meV per atom in nine of ten, but about one magnetic run in fifty ended in another state."}, "notes": ["A learned potential took the relaxation's first steps, and DFT finished it. No distortion of lower symmetry was looked for, except any that an order of spins or orbitals brings, so the crystal may be unstable against one.", "The hull is built from a list of measured and predicted phases of these elements, in the same method. Most of those were relaxed by a learned potential and then loosely by DFT, which in a few left the potential's cell as it was.", "In our tests the cohesive energies of 22 transition metals missed by 0.4 eV per atom on average, and a compound carries its elements' errors in proportion.", "A label such as O1 counts that element's sites, in the structure's order.", "The formation energy is relative to fcc Al, bcc V, bcc Mo and O₂ molecules.", "Our list of phases has no other structure of this formula, so none was compared.", "In our tests on thirteen oxides of pentavalent V, the gap in r²SCAN was from 13% narrower than the measured one to 30% wider, and more often wider."], "values": {"formation_energy_eV_per_atom": -2.544, "energy_above_hull_meV_per_atom": 1, "cohesive_energy_eV_per_atom": 5.92, "band_gap_eV": 2.61, "gap_is_direct": true, "least_direct_gap_eV": 2.61, "density_g_per_cm3": 3.38, "volume_Å3_per_atom": 14.03, "magnetic_order": "none", "dimensions_of_bonding": 3, "is_polar": false, "nearest_neighbours_Å": {"V–O": 1.58, "Mo–O": 1.75, "Al–O": 1.84}, "neighbours": {"Al": "6 O at 1.84 to 1.92 Å [AlO₆ octahedron, angles 80 to 95°]", "V": "5 O (1 at 1.58, 2 at 1.82 and 2 at 1.98 Å) [distorted VO₅ square pyramid]", "Mo": "4 O (2 at 1.75 and 2 at 1.76 Å) [MoO₄ tetrahedron, angles 105 to 111°]", "O1": "1 V at 1.58 Å", "O2, O3 and O5": "1 Mo at 1.75 to 1.76 Å and 1 Al at 1.84 to 1.89 Å (Mo–O–Al 163 to 168°)", "O4": "2 V at 1.82 and 1.98 Å and 1 Al at 1.92 Å"}, "shortest_distances_of_other_pairs_Å": {"V–V": 2.94, "Al–V": 3.02, "Al–Mo": 3.56}, "lowest_mixture_of_other_formulas": [{"formula": "Al2Mo3O12", "space_group": "Pbcn", "share_of_atoms": 0.567, "formation_energy_eV_per_atom": -2.462, "structure_is_from": "the Materials Project"}, {"formula": "V2O5", "space_group": "P4/n", "share_of_atoms": 0.233, "formation_energy_eV_per_atom": -2.478, "structure_is_from": "our own calculations"}, {"formula": "AlVO4", "space_group": "P-1", "share_of_atoms": 0.2, "formation_energy_eV_per_atom": -2.858, "structure_is_from": "the Materials Project"}], "energy_above_that_mixture_meV_per_atom": 1}, "measured": ["Measured at an unlisted temperature: a = 12.736 Å, b = 5.379 Å and c = 8.166 Å (Galy et al., Acta Crystallographica C, 2001; COD 2012416). The relaxed volume is 0.3% larger. In the measured cell, the relaxed fractional coordinates put every atom within 0.03 Å of its measured place.", "Measured: volume 13.97 Å³/atom (293 K, diffraction)."], "structure": {"cell": {"a": 12.788, "b": 5.372, "c": 8.171}, "sites": [["Al", "4c", 0.1123, 0.25, 0.2346], ["V", "4c", 0.0132, 0.25, 0.5695], ["Mo", "4c", 0.3555, 0.25, 0.454], ["O", "4c", 0.0921, 0.25, 0.7177], ["O", "4c", 0.2468, 0.25, 0.322], ["O", "4c", 0.4731, 0.25, 0.3423], ["O", "8d", 0.07, 0.0209, 0.4026], ["O", "8d", 0.1482, 0.008, 0.0848]], "relaxed_in": "r²SCAN", "before_relaxation": {"source": "a measured one from the Crystallography Open Database", "space_group": "Pnma", "cell": {"a": 12.736, "b": 5.379, "c": 8.166}, "sites": [["Al", "4c", 0.1134, 0.25, 0.234], ["V", "4c", 0.0132, 0.25, 0.5684], ["Mo", "4c", 0.3555, 0.25, 0.4551], ["O", "4c", 0.0935, 0.25, 0.7167], ["O", "4c", 0.2482, 0.25, 0.3198], ["O", "4c", 0.4738, 0.25, 0.3457], ["O", "8d", 0.0706, 0.0208, 0.4011], ["O", "8d", 0.149, 0.0077, 0.0845]]}}, "notes_on_the_results": {"notes": ["Through its 6 O, Al shares an edge with 1 V, and corners with 2 V and 4 Mo. Through its 5 O, V shares edges with 1 Al and 2 V, and corners with 2 Al. Through its 4 O, Mo shares corners with 4 Al.", "The V₂O₅ in the mixture lies 12 meV per atom below a measured form, which is in space group Pmmn (COD 2020756).", "The relaxed crystal is itself among the listed phases, one from the Materials Project, and the Materials Project or the COD lists a sample in its space group.", "No moments survive from a start with parallel spins.", "The band gap is direct, at a point near k = (0.33, 0, 0). The conduction bands are as low at Γ, to within 0.01 eV. Here k is in the reciprocal axes of the conventional cell."]}, "run_times": {"relaxation_and_ground_state": ["The learned potential PET-OMat, first guess at the structure, which DFT may not use (40 atoms): 14 s on 4 vCPUs (AMD EPYC).", "r²SCAN single point, 2 runs (40 atoms): 16 s (105 k-points) and 19 s (24 k-points, spin-polarised) on 16 vCPUs (AMD EPYC).", "r²SCAN relaxation (40 atoms, 24 k-points, 7 steps): 19 s on 16 vCPUs (AMD EPYC).", "r²SCAN single point with band energies, 4 runs (40 atoms, 24 k-points): from 10 s (bands at 10 k-points) to 20 s (bands at 59 k-points) on 16 vCPUs (AMD EPYC), summing to 55 s.", "Together these used 30 vCPU-minutes."]}}